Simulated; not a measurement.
{"material": "IrGa on AlGaN₂(0001)", "family": "contacts to nitride semiconductors", "design": {"semiconductor": "AlGaN2", "face": "(0001)", "contact": "IrGa"}, "name": "IrGa on AlGaN₂(0001)", "semiconductor": "AlGaN2", "semiconductor_face": "(0001)", "contact": "IrGa", "contact_structure": "relaxed from COD 1523837", "contact_space_group": "Pm-3m", "spin": "none, so any magnetic order is left out", "terminating_element": null, "segregated_element": null, "method": "Periodic cells of alternating semiconductor and contact, each with two interfaces and its own orientation of the contact, which takes the strain. The learned potential PET-MAD chose each cell's endings and arrangement. Our DFT code then relaxed all but the semiconductor's middle in r²SCAN (PAW, 480 eV). A barrier joins r²SCAN's Fermi level to the bulk's HSE06 band edges through the electrostatic potential in that middle, with spin–orbit coupling in the valence edge. It is the named face's, and the interface energy is the mean of that face's and the opposite one's. The interface energy is against the bulk semiconductor and the strained contact, whose strain energy is the learned potential's, at the chemical potentials given, which are in the middle of any range that is left free, and against the pure element for any added atoms. That with no reservoir has each cell at the potentials that favour it least, of those that the two crystals allow with the difference between the two mixed elements held as given. A relaxation has settled once its forces are under 0.12 eV/Å and the next step promises under 0.03 eV, or once they are under 0.35 eV/Å and two steps have gained under 0.03 eV.", "check_against_measurements": {"summary": "This method failed its comparison with measurements on such contacts. Against published electron barriers of 13 contacts on GaN and AlN, it was 1.16 eV off (root mean square), though studies of n-type and p-type layers differ by more than that among themselves. Within one study, the difference between two contacts was 1.00 eV off, which is worse than the 0.42 eV of predicting none. AlGaN₂, BN, most compounds and interface energies are unchecked. That comparison came before the search was made to favour stoichiometric faces, and a rerun of most of its cases was still worse than predicting none. The calculated gaps of GaN and AlN are 3.15 and 5.61 eV, against a measured 3.43 (Liu et al., MRS Proceedings) and 6.02 (Physical Review B 82, 075208, 2010). So these values are this method's, and aren't known to be a real contact's.", "properties": {}}, "notes": ["across this face the ordered alloy is a stack of pure planes, and each face is tried with only three of its four endings, so which parent compound's layer the contact meets, and a surplus of up to a plane, needn't be a preference", "on this polar face the barrier is rough, as the potential's slope in the semiconductor's middle is followed in a straight line to the face", "every interface is clean and at 0 K; the search lets the outer 3 to 4 Å of each crystal mix, which for a reactive metal can take up most or all of the contact, as that may be only 11 Å thick", "the search is short and can miss the lowest arrangement, and the barriers have no image lowering or band bending", "the k-mesh is shifted to leave out the zone's centre, so states at a band's very edge aren't sampled; a negative barrier means that the Fermi level lies in the band, and its size is rough", "VASP supplied the band edges' small steps from the k-mesh to the true extrema, and the spin–orbit shift", "the two mixed elements' chemical potentials differ as the energies of formation of AlN and GaN do, or as nearly as the contact allows", "in choosing the cells, any more or less N than a stoichiometric face has was priced at whichever end of the semiconductor's range of chemical potentials favours it least", "AlGaN₂ is an ordered crystal, which stands for the alloy with equal parts", "the search could add or remove outer atoms, so the element that meets the contact needn't be the one that usually ends this face"], "electron_barrier_eV": 1.84, "hole_barrier_eV": 2.35, "hse06_band_gap_eV": 4.18, "interface_energy_J_per_m2": 1.4, "interface_energy_with_no_reservoir_J_per_m2": 1.69, "values_are": "means over the cells", "cells_without_a_result": 0, "barrier_standard_error_eV": 0.32, "barrier_standard_error_is": "from these cells' scatter", "chemical_potentials_against_the_elements_eV": {"Al": -2.39, "Ga": -0.43, "N": -0.86, "Ir": -0.43}, "cells": [{"contact_face": "(111)", "contact_strains_percent": [-2.8, -2.8], "area_angstrom2": 60.0, "formula": "Al28Ga69Ir27N63", "electron_barrier_eV": 2.15, "hole_barrier_eV": 2.03, "interface_energy_J_per_m2": 1.22, "rough_electron_barrier_at_the_opposite_face_eV": 1.56, "k_mesh": [4, 4, 1], "largest_force_eV_per_angstrom": 0.112, "relaxation_settled": true, "thickest_mixed_layer_angstrom": 0.0, "contact_atoms": 59, "contact_atoms_over_3.6_angstrom_from_the_semiconductors": 40, "structure_from_the_learned_potential": {"lattice_angstrom": [[-1.573, 8.172, 0.0], [-6.291, -5.448, 0.0], [1.27, 1.136, 38.25]], "species": ["Ir", "Ir", "Ir", "Ir", "Ga", "Ga", "Ga", "Ga", "Ir", "Ir", "Ir", "Ir", "Ga", "Ga", "Ga", "Ga", "Ga", "Ga", "N", "N", "N", "N", "N", "N", "N", "Ga", "Ga", "Ga", "Ga", "Ga", "Ga", "Ga", "N", "N", "N", "N", "N", "N", "N", "Al", "Al", "Al", "Al", "Al", "Al", "Al", "N", "N", "N", "N", "N", "N", "N", "Ga", "Ga", "Ga", "Ga", "Ga", "Ga", "Ga", "N", "N", "N", "N", "N", "N", "N", "Al", "Al", "Al", "Al", "Al", "Al", "Al", "N", "N", "N", "N", "N", "N", "N", "Ga", "Ga", "Ga", "Ga", "Ga", "Ga", "Ga", "N", "N", "N", "N", "N", "N", "N", "Al", "Al", "Al", "Al", "Al", "Al", "Al", "N", "N", "N", "N", "N", "N", "N", "Ga", "Ga", "Ga", "Ga", "Ga", "Ga", "Ga", "N", "N", "N", "N", "N", "N", "N", "Al", "Al", "Al", "Al", "Al", "Al", "Al", "N", "N", "N", "N", "N", "N", "N", "Ga", "Ga", "Ga", "Ga", "Ga", "Ga", "Ga", "Ga", "Ga", "Ga", "Ga", "Ir", "Ir", "Ir", "Ga", "Ga", "Ga", "Ga", "Ir", "Ir", "Ir", "Ir", "Ga", "Ga", "Ga", "Ga", "Ir", "Ir", "Ir", "Ir", "Ga", "Ga", "Ga", "Ga", "Ir", "Ir", "Ir", "Ir", "Ga", "Ga", "Ga", "Ga", "Ir", "Ir", "Ir", "Ir", "Ga", "Ga", "Ga", "Ga"], "cartesian_positions_angstrom": [[-5.94, 0.679, -15.921], [-2.054, -0.736, -15.83], [-5.225, -3.367, -15.9], [-2.847, 3.43, -15.687], [-7.29, 2.571, -14.937], [-4.402, 5.16, -14.691], [-3.833, 1.335, -14.665], [-6.805, -1.732, -14.665], [-4.451, -1.128, -14.063], [-1.266, 1.326, -14.011], [-1.769, 5.856, -13.987], [-4.443, 3.129, -12.748], [-4.602, -3.097, -12.52], [-6.114, -0.014, -12.546], [-1.987, 2.797, -12.313], [-3.047, 0.113, -12.482], [-1.709, 7.936, -12.453], [-3.22, 5.195, -12.245], [-4.714, 2.745, -10.621], [-4.732, -2.767, -10.557], [-6.256, -0.011, -10.589], [-1.591, 2.765, -10.444], [-1.583, 8.137, -10.541], [-3.123, 0.018, -10.542], [-3.175, 5.458, -10.372], [-6.303, -3.645, -9.881], [-6.258, 1.816, -9.924], [-4.7, -0.939, -9.906], [-1.537, 4.579, -9.808], [-3.191, 1.834, -9.834], [-4.758, 4.503, -9.81], [-1.582, -0.889, -9.803], [-6.282, 1.814, -7.949], [-6.295, -3.639, -7.925], [-4.711, -0.914, -7.94], [-1.56, 4.55, -7.88], [-3.158, 1.816, -7.896], [-4.728, 4.532, -7.875], [-1.574, -0.898, -7.877], [-1.572, 2.721, -7.318], [-6.275, 0.006, -7.32], [-4.728, -2.724, -7.316], [-7.852, 2.724, -7.319], [-3.153, 0.0, -7.306], [-3.148, 5.448, -7.305], [-4.728, 2.72, -7.298], [-4.724, -2.719, -5.435], [-6.286, 0.004, -5.438], [-3.15, -0.0, -5.429], [-4.722, 2.722, -5.423], [0.004, -0.001, -5.437], [-1.574, 2.722, -5.435], [-3.147, 5.448, -5.426], [-6.292, -3.632, -4.755], [-1.57, 4.54, -4.758], [-4.72, -0.907, -4.751], [-6.292, 1.815, -4.749], [-1.572, -0.906, -4.756], [-3.146, 1.817, -4.753], [-4.722, 4.543, -4.754], [-6.291, -3.632, -2.798], [-1.573, 4.54, -2.798], [-4.718, -0.908, -2.798], [-6.291, 1.816, -2.798], [-1.573, -0.908, -2.798], [-3.145, 1.816, -2.798], [-4.718, 4.54, -2.798], [-4.718, -2.724, -2.226], [-6.291, 0.0, -2.226], [-3.145, 0.0, -2.226], [-4.718, 2.724, -2.226], [0.0, 0.0, -2.226], [-1.573, 2.724, -2.226], [-3.145, 5.448, -2.226], [-4.718, -2.724, -0.334], [-6.291, 0.0, -0.334], [-3.145, 0.0, -0.334], [-4.718, 2.724, -0.334], [0.0, 0.0, -0.334], [-1.573, 2.724, -0.334], [-3.145, 5.448, -0.334], [-6.291, -3.632, 0.334], [-1.573, 4.54, 0.334], [-4.718, -0.908, 0.334], [-6.291, 1.816, 0.334], [-1.573, -0.908, 0.334], [-3.145, 1.816, 0.334], [-4.718, 4.54, 0.334], [-6.291, -3.632, 2.3], [-1.573, 4.54, 2.3], [-4.718, -0.908, 2.3], [-6.291, 1.816, 2.3], [-1.573, -0.908, 2.3], [-3.145, 1.816, 2.3], [-4.718, 4.54, 2.3], [-4.718, -2.724, 2.872], [-6.291, 0.0, 2.872], [-3.145, 0.0, 2.872], [-4.718, 2.724, 2.872], [0.0, 0.0, 2.872], [-1.573, 2.724, 2.872], [-3.145, 5.448, 2.872], [-4.719, -2.727, 4.765], [-6.292, 0.004, 4.777], [-3.147, 0.001, 4.775], [-4.723, 2.726, 4.765], [0.002, 0.004, 4.765], [-1.571, 2.722, 4.777], [-3.15, 5.448, 4.777], [-6.283, -3.634, 5.43], [-1.574, 4.541, 5.418], [-4.719, -0.918, 5.42], [-6.292, 1.826, 5.43], [-1.563, -0.902, 5.42], [-3.156, 1.823, 5.421], [-4.726, 4.536, 5.43], [-6.275, -3.635, 7.4], [-6.295, 1.832, 7.4], [-4.728, 4.529, 7.4], [-4.72, -0.927, 7.394], [-3.161, 1.827, 7.394], [-1.555, -0.9, 7.394], [-1.572, 4.54, 7.414], [-3.174, 5.452, 7.915], [-6.274, 0.023, 7.915], [-1.562, 2.698, 7.915], [-3.146, 0.0, 7.901], [-4.709, -2.742, 8.011], [-4.739, 2.727, 8.011], [-6.279, -5.43, 8.009], [-3.172, 5.441, 9.821], [-6.288, 0.026, 9.821], [-1.555, 2.707, 9.822], [-3.148, 0.001, 9.774], [-4.663, -2.748, 9.93], [-4.769, 2.69, 9.93], [-6.298, -5.386, 9.928], [-1.574, 4.54, 10.173], [-4.678, -0.906, 10.47], [-3.167, 1.78, 10.468], [-1.597, -0.871, 10.465], [-4.652, 4.492, 10.723], [-6.368, 1.785, 10.713], [-6.282, -3.548, 10.712], [-3.123, 6.468, 12.723], [-2.468, 2.233, 12.728], [-5.426, -0.523, 12.727], [-6.302, 3.632, 12.803], [-6.38, -2.845, 13.491], [-6.931, 1.352, 13.488], [-4.007, 4.226, 13.472], [-1.58, 4.54, 14.154], [-0.822, 0.411, 14.375], [-3.96, -2.22, 14.37], [-4.669, 1.816, 14.373], [-5.51, -0.494, 15.31], [-3.119, 6.376, 15.304], [-2.403, 2.294, 15.31], [-6.295, 3.633, 15.405], [-3.918, 4.111, 16.174], [-7.074, 1.334, 16.175], [-3.15, 0.0, 16.069], [-6.327, -2.72, 16.176], [-0.812, 0.45, 17.109], [-3.932, -2.253, 17.11], [-1.579, 4.54, 17.173], [-4.715, 1.798, 17.112], [-2.365, 2.27, 18.006], [-5.516, -0.456, 18.01], [-3.151, 6.354, 18.005], [-6.295, 3.632, 17.994], [-7.091, 1.386, 18.886], [-3.951, 4.083, 18.892], [-6.292, -2.748, 18.882], [-3.147, 0.0, 18.869], [-0.791, 0.449, 19.844], [-3.947, -2.261, 19.79], [-1.58, 4.541, 19.817], [-4.723, 1.809, 19.787], [-5.553, -0.454, 20.636], [-2.351, 2.292, 20.651], [-6.288, 3.638, 20.637], [-3.153, 6.33, 20.652], [-7.078, 1.358, 21.643], [-3.904, 4.109, 21.666], [-6.329, -2.74, 21.635], [-3.115, 0.01, 21.585]]}, "structure_relaxed_in_r2scan": {"lattice_angstrom": [[-1.573, 8.172, 0.0], [-6.291, -5.448, 0.0], [1.281, 1.133, 38.217]], "species": ["Ir", "Ir", "Ir", "Ir", "Ga", "Ga", "Ga", "Ga", "Ir", "Ir", "Ir", "Ir", "Ga", "Ga", "Ga", "Ga", "Ga", "Ga", "N", "N", "N", "N", "N", "N", "N", "Ga", "Ga", "Ga", "Ga", "Ga", "Ga", "Ga", "N", "N", "N", "N", "N", "N", "N", "Al", "Al", "Al", "Al", "Al", "Al", "Al", "N", "N", "N", "N", "N", "N", "N", "Ga", "Ga", "Ga", "Ga", "Ga", "Ga", "Ga", "N", "N", "N", "N", "N", "N", "N", "Al", "Al", "Al", "Al", "Al", "Al", "Al", "N", "N", "N", "N", "N", "N", "N", "Ga", "Ga", "Ga", "Ga", "Ga", "Ga", "Ga", "N", "N", "N", "N", "N", "N", "N", "Al", "Al", "Al", "Al", "Al", "Al", "Al", "N", "N", "N", "N", "N", "N", "N", "Ga", "Ga", "Ga", "Ga", "Ga", "Ga", "Ga", "N", "N", "N", "N", "N", "N", "N", "Al", "Al", "Al", "Al", "Al", "Al", "Al", "N", "N", "N", "N", "N", "N", "N", "Ga", "Ga", "Ga", "Ga", "Ga", "Ga", "Ga", "Ga", "Ga", "Ga", "Ga", "Ir", "Ir", "Ir", "Ga", "Ga", "Ga", "Ga", "Ir", "Ir", "Ir", "Ir", "Ga", "Ga", "Ga", "Ga", "Ir", "Ir", "Ir", "Ir", "Ga", "Ga", "Ga", "Ga", "Ir", "Ir", "Ir", "Ir", "Ga", "Ga", "Ga", "Ga", "Ir", "Ir", "Ir", "Ir", "Ga", "Ga", "Ga", "Ga"], "cartesian_positions_angstrom": [[-5.952, 0.661, -15.911], [-2.048, -0.726, -15.774], [-5.222, -3.351, -15.897], [-2.834, 3.442, -15.643], [-7.281, 2.55, -14.94], [-4.455, 5.123, -14.668], [-3.808, 1.327, -14.667], [-6.762, -1.686, -14.653], [-4.399, -1.115, -14.002], [-1.155, 1.362, -13.961], [-1.785, 5.839, -13.926], [-4.422, 3.123, -12.76], [-4.692, -3.126, -12.541], [-6.125, -0.077, -12.52], [-1.982, 2.85, -12.326], [-2.978, 0.144, -12.489], [-1.662, 7.92, -12.446], [-3.278, 5.224, -12.221], [-4.709, 2.743, -10.595], [-4.744, -2.768, -10.542], [-6.257, -0.012, -10.558], [-1.594, 2.77, -10.431], [-1.577, 8.132, -10.517], [-3.113, 0.027, -10.53], [-3.186, 5.457, -10.339], [-6.312, -3.645, -9.889], [-6.251, 1.817, -9.921], [-4.691, -0.94, -9.923], [-1.545, 4.579, -9.808], [-3.187, 1.84, -9.843], [-4.774, 4.498, -9.815], [-1.58, -0.886, -9.803], [-6.282, 1.815, -7.926], [-6.298, -3.64, -7.908], [-4.709, -0.914, -7.928], [-1.56, 4.552, -7.864], [-3.158, 1.819, -7.881], [-4.733, 4.529, -7.86], [-1.575, -0.897, -7.861], [-1.573, 2.721, -7.323], [-6.272, 0.005, -7.325], [-4.73, -2.724, -7.323], [-7.853, 2.724, -7.321], [-3.154, 0.001, -7.312], [-3.151, 5.448, -7.313], [-4.728, 2.719, -7.302], [-4.724, -2.72, -5.426], [-6.285, 0.002, -5.429], [-3.149, -0.0, -5.42], [-4.721, 2.722, -5.414], [0.006, -0.001, -5.425], [-1.573, 2.722, -5.426], [-3.147, 5.447, -5.419], [-6.292, -3.633, -4.759], [-1.57, 4.54, -4.764], [-4.719, -0.908, -4.756], [-6.291, 1.814, -4.754], [-1.572, -0.907, -4.762], [-3.146, 1.816, -4.757], [-4.722, 4.542, -4.76], [-6.291, -3.632, -2.798], [-1.573, 4.54, -2.798], [-4.718, -0.908, -2.798], [-6.291, 1.816, -2.798], [-1.573, -0.908, -2.798], [-3.145, 1.816, -2.798], [-4.718, 4.54, -2.798], [-4.718, -2.724, -2.226], [-6.291, 0.0, -2.226], [-3.145, 0.0, -2.226], [-4.718, 2.724, -2.226], [0.0, 0.0, -2.226], [-1.573, 2.724, -2.226], [-3.145, 5.448, -2.226], [-4.718, -2.724, -0.334], [-6.291, 0.0, -0.334], [-3.145, 0.0, -0.334], [-4.718, 2.724, -0.334], [0.0, 0.0, -0.334], [-1.573, 2.724, -0.334], [-3.145, 5.448, -0.334], [-6.291, -3.632, 0.334], [-1.573, 4.54, 0.334], [-4.718, -0.908, 0.334], [-6.291, 1.816, 0.334], [-1.573, -0.908, 0.334], [-3.145, 1.816, 0.334], [-4.718, 4.54, 0.334], [-6.291, -3.632, 2.3], [-1.573, 4.54, 2.3], [-4.718, -0.908, 2.3], [-6.291, 1.816, 2.3], [-1.573, -0.908, 2.3], [-3.145, 1.816, 2.3], [-4.718, 4.54, 2.3], [-4.718, -2.724, 2.872], [-6.291, 0.0, 2.872], [-3.145, 0.0, 2.872], [-4.718, 2.724, 2.872], [0.0, 0.0, 2.872], [-1.573, 2.724, 2.872], [-3.145, 5.448, 2.872], [-4.718, -2.729, 4.758], [-6.292, 0.003, 4.767], [-3.146, -0.001, 4.766], [-4.723, 2.724, 4.758], [0.003, 0.001, 4.758], [-1.57, 2.72, 4.767], [-3.15, 5.445, 4.766], [-6.284, -3.637, 5.44], [-1.574, 4.539, 5.428], [-4.721, -0.92, 5.429], [-6.293, 1.824, 5.441], [-1.564, -0.906, 5.428], [-3.155, 1.821, 5.429], [-4.727, 4.533, 5.441], [-6.278, -3.638, 7.397], [-6.298, 1.828, 7.398], [-4.731, 4.526, 7.398], [-4.723, -0.926, 7.383], [-3.16, 1.824, 7.383], [-1.56, -0.905, 7.382], [-1.575, 4.537, 7.394], [-3.173, 5.448, 7.939], [-6.279, 0.017, 7.938], [-1.565, 2.698, 7.939], [-3.148, -0.003, 7.922], [-4.71, -2.739, 8.03], [-4.736, 2.719, 8.03], [-6.288, -5.436, 8.027], [-3.175, 5.43, 9.826], [-6.294, 0.024, 9.826], [-1.551, 2.705, 9.828], [-3.148, -0.004, 9.772], [-4.666, -2.742, 9.933], [-4.761, 2.679, 9.935], [-6.309, -5.396, 9.93], [-1.578, 4.536, 10.225], [-4.675, -0.896, 10.517], [-3.156, 1.764, 10.517], [-1.612, -0.881, 10.514], [-4.654, 4.484, 10.726], [-6.374, 1.779, 10.715], [-6.281, -3.551, 10.721], [-3.228, 6.561, 12.773], [-2.496, 2.072, 12.781], [-5.296, -0.483, 12.772], [-6.304, 3.623, 12.743], [-6.378, -2.851, 13.498], [-6.929, 1.35, 13.498], [-4.009, 4.223, 13.481], [-1.582, 4.536, 13.341], [-0.82, 0.399, 14.373], [-3.967, -2.229, 14.363], [-4.664, 1.807, 14.359], [-5.505, -0.501, 15.316], [-3.132, 6.374, 15.31], [-2.406, 2.28, 15.319], [-6.298, 3.632, 15.366], [-3.891, 4.112, 16.122], [-7.085, 1.306, 16.131], [-3.153, -0.0, 16.016], [-6.35, -2.704, 16.132], [-0.812, 0.454, 17.101], [-3.932, -2.262, 17.114], [-1.581, 4.537, 17.172], [-4.725, 1.798, 17.109], [-2.369, 2.26, 17.985], [-5.506, -0.459, 17.986], [-3.153, 6.363, 17.977], [-6.3, 3.63, 17.956], [-7.094, 1.389, 18.865], [-3.954, 4.081, 18.862], [-6.289, -2.752, 18.868], [-3.134, -0.002, 18.903], [-0.785, 0.451, 19.836], [-3.943, -2.266, 19.773], [-1.578, 4.538, 19.788], [-4.721, 1.812, 19.769], [-5.563, -0.459, 20.608], [-2.336, 2.308, 20.656], [-6.288, 3.638, 20.62], [-3.128, 6.32, 20.646], [-7.07, 1.36, 21.637], [-3.898, 4.102, 21.66], [-6.319, -2.74, 21.634], [-3.103, 0.01, 21.587]]}}, {"contact_face": "(111)", "contact_strains_percent": [-2.8, -2.8], "area_angstrom2": 60.0, "formula": "Al28Ga67Ir29N63", "electron_barrier_eV": 1.52, "hole_barrier_eV": 2.66, "interface_energy_J_per_m2": 1.59, "rough_electron_barrier_at_the_opposite_face_eV": 1.94, "k_mesh": [4, 4, 1], "largest_force_eV_per_angstrom": 0.017, "relaxation_settled": true, "thickest_mixed_layer_angstrom": 0.0, "contact_atoms": 61, "contact_atoms_over_3.6_angstrom_from_the_semiconductors": 48, "structure_from_the_learned_potential": {"lattice_angstrom": [[-1.573, 8.172, 0.0], [-6.291, -5.448, 0.0], [-1.2, -3.194, 38.03]], "species": ["Ir", "Ir", "Ir", "Ga", "Ga", "Ir", "Ga", "Ir", "Ir", "Ir", "Ir", "Ga", "Ga", "Ga", "Ga", "Ga", "N", "N", "N", "N", "N", "N", "N", "Ga", "Ga", "Ga", "Ga", "Ga", "Ga", "Ga", "N", "N", "N", "N", "N", "N", "N", "Al", "Al", "Al", "Al", "Al", "Al", "Al", "N", "N", "N", "N", "N", "N", "N", "Ga", "Ga", "Ga", "Ga", "Ga", "Ga", "Ga", "N", "N", "N", "N", "N", "N", "N", "Al", "Al", "Al", "Al", "Al", "Al", "Al", "N", "N", "N", "N", "N", "N", "N", "Ga", "Ga", "Ga", "Ga", "Ga", "Ga", "Ga", "N", "N", "N", "N", "N", "N", "N", "Al", "Al", "Al", "Al", "Al", "Al", "Al", "N", "N", "N", "N", "N", "N", "N", "Ga", "Ga", "Ga", "Ga", "Ga", "Ga", "Ga", "N", "N", "N", "N", "N", "N", "N", "Al", "Al", "Al", "Al", "Al", "Al", "Al", "N", "N", "N", "N", "N", "N", "N", "Ga", "Ga", "Ga", "Ga", "Ga", "Ga", "Ga", "Ir", "Ga", "Ga", "Ga", "Ga", "Ir", "Ir", "Ir", "Ir", "Ga", "Ga", "Ga", "Ga", "Ir", "Ir", "Ir", "Ir", "Ga", "Ga", "Ga", "Ga", "Ir", "Ir", "Ir", "Ir", "Ga", "Ga", "Ga", "Ga", "Ir", "Ir", "Ir", "Ir", "Ga", "Ga", "Ga", "Ga", "Ir", "Ir", "Ir", "Ir", "Ga", "Ga", "Ga", "Ga"], "cartesian_positions_angstrom": [[-7.496, 1.849, -15.375], [-6.654, -2.199, -15.285], [-4.362, 4.598, -15.213], [-3.339, 2.238, -14.391], [-1.961, -1.377, -14.259], [-5.306, 0.488, -14.246], [-5.142, -4.078, -14.325], [-1.284, 0.956, -13.791], [-1.637, 5.194, -13.678], [-4.238, -2.286, -12.849], [-4.993, 3.117, -12.764], [-7.546, 2.126, -12.51], [-3.274, 0.094, -12.477], [-1.594, 2.961, -12.46], [-3.529, 5.086, -12.208], [-6.009, -0.525, -12.177], [-4.776, 2.743, -10.621], [-7.843, 2.642, -10.598], [-3.159, 0.045, -10.523], [-1.578, 2.757, -10.53], [-3.185, 5.424, -10.354], [-6.256, -0.05, -10.36], [-4.69, -2.66, -10.646], [-6.259, -3.65, -10.018], [-1.578, -0.887, -9.874], [-6.266, 1.802, -9.849], [-3.184, 1.866, -9.906], [-4.803, 4.518, -9.817], [-1.584, 4.541, -9.773], [-4.654, -0.937, -9.767], [-6.281, -3.635, -7.992], [-1.573, -0.894, -7.912], [-6.283, 1.814, -7.897], [-3.156, 1.829, -7.932], [-1.573, 4.537, -7.848], [-4.743, 4.531, -7.874], [-4.7, -0.918, -7.846], [-4.735, -2.739, -7.3], [0.004, 0.01, -7.344], [-1.565, 2.709, -7.341], [-3.158, 5.455, -7.319], [-6.286, 0.0, -7.3], [-3.133, 0.015, -7.31], [-4.719, 2.721, -7.302], [-4.729, -2.728, -5.419], [-6.291, 0.003, -5.418], [-3.142, 0.006, -5.426], [-4.716, 2.723, -5.419], [0.001, 0.006, -5.447], [-1.57, 2.714, -5.445], [-3.152, 5.453, -5.429], [-6.296, -3.635, -4.753], [-1.576, 4.536, -4.766], [-4.717, -0.906, -4.757], [-6.294, 1.82, -4.757], [-1.569, -0.904, -4.76], [-3.142, 1.818, -4.754], [-4.72, 4.543, -4.756], [-6.291, -3.632, -2.798], [-1.573, 4.54, -2.798], [-4.718, -0.908, -2.798], [-6.291, 1.816, -2.798], [-1.573, -0.908, -2.798], [-3.145, 1.816, -2.798], [-4.718, 4.54, -2.798], [-4.718, -2.724, -2.226], [-6.291, 0.0, -2.226], [-3.145, 0.0, -2.226], [-4.718, 2.724, -2.226], [0.0, 0.0, -2.226], [-1.573, 2.724, -2.226], [-3.145, 5.448, -2.226], [-4.718, -2.724, -0.334], [-6.291, 0.0, -0.334], [-3.145, 0.0, -0.334], [-4.718, 2.724, -0.334], [0.0, 0.0, -0.334], [-1.573, 2.724, -0.334], [-3.145, 5.448, -0.334], [-6.291, -3.632, 0.334], [-1.573, 4.54, 0.334], [-4.718, -0.908, 0.334], [-6.291, 1.816, 0.334], [-1.573, -0.908, 0.334], [-3.145, 1.816, 0.334], [-4.718, 4.54, 0.334], [-6.291, -3.632, 2.3], [-1.573, 4.54, 2.3], [-4.718, -0.908, 2.3], [-6.291, 1.816, 2.3], [-1.573, -0.908, 2.3], [-3.145, 1.816, 2.3], [-4.718, 4.54, 2.3], [-4.718, -2.724, 2.872], [-6.291, 0.0, 2.872], [-3.145, 0.0, 2.872], [-4.718, 2.724, 2.872], [0.0, 0.0, 2.872], [-1.573, 2.724, 2.872], [-3.145, 5.448, 2.872], [-4.719, -2.723, 4.782], [-6.298, 0.006, 4.778], [-3.133, 0.008, 4.768], [-4.718, 2.71, 4.771], [-0.003, -0.008, 4.776], [-1.587, 2.731, 4.769], [-3.138, 5.452, 4.774], [-6.313, -3.634, 5.4], [-1.572, 4.537, 5.433], [-4.709, -0.887, 5.4], [-6.291, 1.822, 5.434], [-1.578, -0.909, 5.435], [-3.145, 1.815, 5.445], [-4.704, 4.526, 5.399], [-6.325, -3.636, 7.365], [-4.693, 4.514, 7.364], [-4.7, -0.875, 7.366], [-3.142, 1.813, 7.428], [-6.289, 1.828, 7.436], [-1.566, 4.532, 7.428], [-1.582, -0.913, 7.428], [-4.716, -2.725, 7.781], [-3.15, 5.438, 7.952], [-6.276, -0.004, 7.932], [-6.306, -5.434, 7.945], [-1.585, 2.713, 8.003], [-4.695, 2.723, 7.993], [-3.142, 0.016, 8.012], [-4.72, -2.726, 9.599], [-3.155, 5.42, 9.883], [-6.264, -0.003, 9.862], [-6.318, -5.425, 9.879], [-1.598, 2.718, 9.95], [-3.13, 0.023, 9.959], [-4.695, 2.714, 9.94], [-1.572, -0.946, 10.533], [-1.548, 4.553, 10.475], [-6.309, 1.827, 10.385], [-4.809, 4.592, 10.482], [-4.712, -1.006, 10.469], [-6.209, -3.578, 10.483], [-3.146, 1.82, 10.87], [-4.74, -2.695, 12.423], [-3.967, -0.398, 12.98], [-0.828, 2.314, 12.984], [-4.756, 3.646, 12.992], [-1.604, 6.435, 12.916], [-3.175, 1.856, 13.52], [-6.376, -0.848, 13.916], [-3.937, 5.99, 13.927], [-7.095, 3.201, 13.986], [-1.617, 0.082, 14.604], [-2.416, 4.112, 14.582], [-5.508, 1.404, 14.596], [-4.754, -2.663, 14.878], [-4.704, 3.66, 15.681], [-0.869, 2.308, 15.689], [-3.966, -0.346, 15.668], [-1.605, 6.405, 15.644], [-7.113, 3.215, 16.536], [-3.951, 5.961, 16.491], [-6.343, -0.846, 16.499], [-3.179, 1.872, 16.5], [-2.391, 4.159, 17.447], [-5.542, 1.412, 17.433], [-1.612, 0.033, 17.43], [-4.744, -2.658, 17.465], [-1.609, 6.411, 18.333], [-4.755, 3.68, 18.349], [-0.822, 2.321, 18.343], [-3.969, -0.39, 18.336], [-3.178, 1.865, 19.159], [-6.311, -0.857, 19.202], [-3.999, 5.964, 19.213], [-7.114, 3.238, 19.187], [-2.424, 4.136, 20.114], [-5.559, 1.44, 20.143], [-1.58, 0.046, 20.167], [-4.799, -2.695, 20.229], [-4.016, -0.408, 20.996], [-0.853, 2.3, 20.975], [-4.863, 3.675, 21.035], [-1.584, 6.404, 20.96], [-3.197, 1.814, 21.874], [-6.361, -0.914, 21.896], [-4.01, 5.963, 21.812], [-7.078, 3.551, 22.419]]}, "structure_relaxed_in_r2scan": {"lattice_angstrom": [[-1.573, 8.172, 0.0], [-6.291, -5.448, 0.0], [-1.142, -3.208, 38.006]], "species": ["Ir", "Ir", "Ir", "Ga", "Ga", "Ir", "Ga", "Ir", "Ir", "Ir", "Ir", "Ga", "Ga", "Ga", "Ga", "Ga", "N", "N", "N", "N", "N", "N", "N", "Ga", "Ga", "Ga", "Ga", "Ga", "Ga", "Ga", "N", "N", "N", "N", "N", "N", "N", "Al", "Al", "Al", "Al", "Al", "Al", "Al", "N", "N", "N", "N", "N", "N", "N", "Ga", "Ga", "Ga", "Ga", "Ga", "Ga", "Ga", "N", "N", "N", "N", "N", "N", "N", "Al", "Al", "Al", "Al", "Al", "Al", "Al", "N", "N", "N", "N", "N", "N", "N", "Ga", "Ga", "Ga", "Ga", "Ga", "Ga", "Ga", "N", "N", "N", "N", "N", "N", "N", "Al", "Al", "Al", "Al", "Al", "Al", "Al", "N", "N", "N", "N", "N", "N", "N", "Ga", "Ga", "Ga", "Ga", "Ga", "Ga", "Ga", "N", "N", "N", "N", "N", "N", "N", "Al", "Al", "Al", "Al", "Al", "Al", "Al", "N", "N", "N", "N", "N", "N", "N", "Ga", "Ga", "Ga", "Ga", "Ga", "Ga", "Ga", "Ir", "Ga", "Ga", "Ga", "Ga", "Ir", "Ir", "Ir", "Ir", "Ga", "Ga", "Ga", "Ga", "Ir", "Ir", "Ir", "Ir", "Ga", "Ga", "Ga", "Ga", "Ir", "Ir", "Ir", "Ir", "Ga", "Ga", "Ga", "Ga", "Ir", "Ir", "Ir", "Ir", "Ga", "Ga", "Ga", "Ga", "Ir", "Ir", "Ir", "Ir", "Ga", "Ga", "Ga", "Ga"], "cartesian_positions_angstrom": [[-7.551, 1.858, -15.352], [-6.668, -2.203, -15.298], [-4.419, 4.608, -15.194], [-3.385, 2.228, -14.408], [-1.999, -1.382, -14.231], [-5.295, 0.511, -14.231], [-5.189, -4.044, -14.362], [-1.324, 0.957, -13.775], [-1.683, 5.196, -13.634], [-4.22, -2.309, -12.788], [-5.041, 3.148, -12.773], [-7.54, 2.127, -12.532], [-3.298, 0.1, -12.479], [-1.573, 2.982, -12.478], [-3.532, 5.07, -12.158], [-6.029, -0.44, -12.179], [-4.769, 2.746, -10.582], [-7.837, 2.637, -10.598], [-3.16, 0.045, -10.514], [-1.57, 2.756, -10.534], [-3.191, 5.418, -10.311], [-6.252, -0.051, -10.345], [-4.691, -2.667, -10.599], [-6.261, -3.656, -10.023], [-1.578, -0.885, -9.884], [-6.259, 1.805, -9.849], [-3.178, 1.866, -9.912], [-4.809, 4.509, -9.797], [-1.578, 4.535, -9.774], [-4.655, -0.938, -9.764], [-6.282, -3.637, -7.977], [-1.572, -0.891, -7.904], [-6.285, 1.813, -7.882], [-3.153, 1.83, -7.921], [-1.57, 4.536, -7.838], [-4.745, 4.53, -7.846], [-4.696, -0.918, -7.831], [-4.737, -2.738, -7.298], [0.005, 0.009, -7.343], [-1.564, 2.709, -7.341], [-3.158, 5.456, -7.325], [-6.285, -0.0, -7.301], [-3.131, 0.016, -7.311], [-4.718, 2.718, -7.3], [-4.729, -2.728, -5.409], [-6.289, 0.002, -5.41], [-3.14, 0.005, -5.418], [-4.714, 2.72, -5.41], [0.002, 0.004, -5.437], [-1.568, 2.715, -5.436], [-3.15, 5.452, -5.424], [-6.296, -3.637, -4.755], [-1.575, 4.536, -4.77], [-4.715, -0.907, -4.761], [-6.293, 1.818, -4.76], [-1.568, -0.906, -4.764], [-3.14, 1.817, -4.757], [-4.719, 4.541, -4.762], [-6.291, -3.632, -2.798], [-1.573, 4.54, -2.798], [-4.718, -0.908, -2.798], [-6.291, 1.816, -2.798], [-1.573, -0.908, -2.798], [-3.145, 1.816, -2.798], [-4.718, 4.54, -2.798], [-4.718, -2.724, -2.226], [-6.291, 0.0, -2.226], [-3.145, 0.0, -2.226], [-4.718, 2.724, -2.226], [0.0, 0.0, -2.226], [-1.573, 2.724, -2.226], [-3.145, 5.448, -2.226], [-4.718, -2.724, -0.334], [-6.291, 0.0, -0.334], [-3.145, 0.0, -0.334], [-4.718, 2.724, -0.334], [0.0, 0.0, -0.334], [-1.573, 2.724, -0.334], [-3.145, 5.448, -0.334], [-6.291, -3.632, 0.334], [-1.573, 4.54, 0.334], [-4.718, -0.908, 0.334], [-6.291, 1.816, 0.334], [-1.573, -0.908, 0.334], [-3.145, 1.816, 0.334], [-4.718, 4.54, 0.334], [-6.291, -3.632, 2.3], [-1.573, 4.54, 2.3], [-4.718, -0.908, 2.3], [-6.291, 1.816, 2.3], [-1.573, -0.908, 2.3], [-3.145, 1.816, 2.3], [-4.718, 4.54, 2.3], [-4.718, -2.724, 2.872], [-6.291, 0.0, 2.872], [-3.145, 0.0, 2.872], [-4.718, 2.724, 2.872], [0.0, 0.0, 2.872], [-1.573, 2.724, 2.872], [-3.145, 5.448, 2.872], [-4.717, -2.723, 4.777], [-6.296, 0.007, 4.769], [-3.13, 0.011, 4.763], [-4.715, 2.708, 4.764], [-0.002, -0.007, 4.769], [-1.588, 2.732, 4.763], [-3.136, 5.451, 4.767], [-6.316, -3.635, 5.403], [-1.569, 4.538, 5.441], [-4.707, -0.882, 5.404], [-6.289, 1.822, 5.441], [-1.577, -0.909, 5.442], [-3.144, 1.816, 5.457], [-4.699, 4.522, 5.403], [-6.329, -3.632, 7.351], [-4.691, 4.511, 7.351], [-4.698, -0.869, 7.353], [-3.142, 1.817, 7.432], [-6.29, 1.828, 7.419], [-1.564, 4.538, 7.416], [-1.579, -0.912, 7.417], [-4.715, -2.722, 7.772], [-3.15, 5.437, 7.969], [-6.274, -0.0, 7.956], [-6.302, -5.431, 7.958], [-1.583, 2.726, 8.027], [-4.705, 2.72, 8.019], [-3.135, 0.013, 8.032], [-4.714, -2.723, 9.57], [-3.163, 5.418, 9.878], [-6.254, -0.004, 9.864], [-6.308, -5.409, 9.867], [-1.595, 2.741, 9.962], [-3.113, 0.016, 9.968], [-4.71, 2.705, 9.956], [-1.54, -0.948, 10.572], [-1.548, 4.583, 10.553], [-6.329, 1.816, 10.48], [-4.82, 4.595, 10.496], [-4.703, -1.018, 10.486], [-6.198, -3.562, 10.487], [-3.145, 1.821, 10.855], [-4.751, -2.698, 12.437], [-3.991, -0.414, 12.965], [-0.827, 2.296, 12.964], [-4.747, 3.665, 12.976], [-1.621, 6.431, 12.835], [-3.182, 1.838, 13.549], [-6.411, -0.871, 13.897], [-3.946, 5.99, 13.926], [-7.094, 3.182, 13.96], [-1.612, 0.069, 14.549], [-2.44, 4.11, 14.531], [-5.531, 1.381, 14.519], [-4.767, -2.673, 14.876], [-4.711, 3.631, 15.666], [-0.898, 2.29, 15.676], [-3.977, -0.337, 15.659], [-1.617, 6.39, 15.636], [-7.131, 3.194, 16.508], [-3.959, 5.95, 16.471], [-6.361, -0.856, 16.475], [-3.195, 1.86, 16.513], [-2.412, 4.141, 17.444], [-5.564, 1.402, 17.436], [-1.628, 0.021, 17.445], [-4.752, -2.673, 17.408], [-1.622, 6.395, 18.313], [-4.773, 3.671, 18.334], [-0.836, 2.308, 18.322], [-3.987, -0.409, 18.326], [-3.205, 1.856, 19.174], [-6.324, -0.886, 19.179], [-4.014, 5.944, 19.218], [-7.122, 3.236, 19.166], [-2.425, 4.126, 20.1], [-5.57, 1.431, 20.138], [-1.592, 0.033, 20.153], [-4.8, -2.712, 20.262], [-4.028, -0.407, 20.984], [-0.868, 2.283, 20.946], [-4.838, 3.65, 21.035], [-1.582, 6.387, 20.944], [-3.188, 1.784, 21.893], [-6.359, -0.933, 21.876], [-4.02, 5.955, 21.795], [-7.047, 3.56, 22.432]]}}], "notes_on_the_results": {"notes": ["the search could add or remove atoms at the chemical potentials given, as if from a reservoir, and the interface energy includes what that gained; had the two crystals been their only source, with pure elements left over or the alloy's proportions shifted, the same cells would give 1.69 J/m², or less if those elements reacted in turn"]}, "run_times": ["structure search with the learned potential PET-MAD, 2 runs (187 atoms): 708 to 733 s each on 16 vCPUs (AMD EPYC).", "r²SCAN relaxation in our DFT code, 2 runs (187 atoms): 245 to 358 s each on 16 vCPUs (AMD EPYC, Intel Xeon).", "r²SCAN single point in our DFT code (187 atoms): 1,428 s on 16 vCPUs (AMD EPYC).", "r²SCAN single point in our DFT code (187 atoms): 371 s on 16 vCPUs (Intel Xeon)."]}